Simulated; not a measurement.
{"material": "MoIr", "structure_type": "space group Pmma", "space_group": "Pmma (51)", "method": "Plane-wave PAW DFT, on a perfect, fully ordered crystal. r²SCAN, PBEsol and RPBE each relaxed it at 0 K within its space group, and searched its primitive cell for a lower electronic or magnetic state. Each keeps its own lattice. The main method is r²SCAN, whose lattice and moments any further method takes, with no such search. Spin–orbit coupling is left out unless it's named. Each film or square line is a flawless single crystal at 295 K, with the bulk's bands, and with walls that are assumed to scatter every electron diffusely. Grain boundaries, liners, surface states and confinement are left out, so the narrowest widths only show that model's limit. It's solved in the relaxation-time approximation, in which each state takes the transport time of the nearest patch of the Fermi surface in the bulk's full Boltzmann solution for scattering by phonons. A mean is over 192 evenly spread orientations, as for long grains in series.", "lab_check": "This model passed its lab check on elemental metals' films. With diffuse faces the main method differed from 16 measured rises in resistivity of thin single-crystal films, of 6 elemental metals and nearly all from one laboratory, by 39% on average (12 too low), where our limit for passing is 50%, and gave about half of the one magnet's. It differed from 12 less certain values by a factor of 1.5 on average. An earlier study of this model missed a stricter limit on more films. Lines are unchecked. No compound has a firm check.", "conventional_cell_by_method": {"r²SCAN": {"a_A": 4.4313, "b_A": 2.7594, "c_A": 4.8199}, "PBEsol": {"a_A": 4.4115, "b_A": 2.7468, "c_A": 4.7935}, "RPBE": {"a_A": 4.4719, "b_A": 2.7861, "c_A": 4.8646}}, "primitive_cell_in_r²SCAN": {"vectors_A": [[4.4313, 0.0, 0.0], [0.0, 2.7594, 0.0], [0.0, 0.0, 4.8199]], "fractional_sites": [["Mo", 0.25, 0.0, 0.1708], ["Mo", 0.75, 0.0, 0.8292], ["Ir", 0.25, 0.5, 0.6756], ["Ir", 0.75, 0.5, 0.3244]]}, "doubts": ["Some of these results are doubtful; see the notes after them."], "largest_difference_from_a_fuller_solution_on_the_Cartesian_axes_at_5_to_20_nm_percent": {"r²SCAN": 0.7, "PBEsol": 1.1, "RPBE": 0.8, "r²SCAN with spin–orbit coupling": 0.6}, "widths_nm": [2, 3, 4, 5, 7, 10, 15, 20, 30, 50], "mean_resistivity_uohm_cm": {"r²SCAN": {"bulk": 11.3, "film": [28.2, 23.1, 20.3, 18.6, 16.5, 14.9, 13.7, 13.0, 12.4, 11.9], "line": [47.0, 35.3, 29.4, 25.8, 21.6, 18.4, 16.0, 14.7, 13.5, 12.6]}, "PBEsol": {"bulk": 9.86, "film": [26.2, 21.2, 18.6, 16.9, 14.9, 13.4, 12.2, 11.6, 11.0, 10.5], "line": [44.7, 33.3, 27.5, 24.0, 19.9, 16.8, 14.4, 13.2, 12.0, 11.1]}, "RPBE": {"bulk": 11.7, "film": [28.9, 23.6, 20.8, 19.0, 17.0, 15.3, 14.1, 13.4, 12.8, 12.3], "line": [47.9, 36.0, 30.0, 26.3, 22.1, 18.9, 16.4, 15.1, 13.9, 13.0]}, "r²SCAN with spin–orbit coupling": {"bulk": 13.4, "film": [31.6, 26.0, 23.0, 21.2, 19.0, 17.3, 15.9, 15.3, 14.6, 14.1], "line": [51.6, 39.1, 32.7, 28.8, 24.4, 21.0, 18.3, 17.0, 15.8, 14.8]}}, "least_and_most_of_the_orientations_tried_in_r²SCAN_uohm_cm": {"film": {"5 nm": [16.4, 20.0], "10 nm": [14.0, 15.5], "20 nm": [12.6, 13.3]}, "line": {"5 nm": [21.2, 28.9], "10 nm": [16.7, 19.7], "20 nm": [14.1, 15.2]}}, "by_top_face_in_r²SCAN_uohm_cm": {"(001), with the current along [010]": {"film": {"5 nm": 16.4, "10 nm": 14.2, "20 nm": 12.8}, "line": {"5 nm": 21.2, "10 nm": 16.7, "20 nm": 14.1}}, "(001), with the current at right angles to [010]": {"film": {"5 nm": 17.0, "10 nm": 14.3, "20 nm": 12.7}, "line": {"5 nm": 22.5, "10 nm": 17.1, "20 nm": 14.1}}, "(100), with the current along [010]": {"film": {"5 nm": 16.4, "10 nm": 14.0, "20 nm": 12.7}, "line": {"5 nm": 21.2, "10 nm": 16.7, "20 nm": 14.1}}, "(100), with the current at right angles to [010]": {"film": {"5 nm": 19.5, "10 nm": 15.4, "20 nm": 13.3}, "line": {"5 nm": 28.8, "10 nm": 19.6, "20 nm": 15.2}}, "(010), with the current along [100]": {"film": {"5 nm": 16.8, "10 nm": 14.1, "20 nm": 12.6}, "line": {"5 nm": 22.5, "10 nm": 17.1, "20 nm": 14.1}}, "(010), with the current at right angles to [100]": {"film": {"5 nm": 19.5, "10 nm": 15.3, "20 nm": 13.2}, "line": {"5 nm": 28.8, "10 nm": 19.6, "20 nm": 15.2}}, "(110), with the current along [001]": {"film": {"5 nm": 19.6, "10 nm": 15.4, "20 nm": 13.3}, "line": {"5 nm": 28.9, "10 nm": 19.7, "20 nm": 15.2}}, "(110), with the current at right angles to [001]": {"film": {"5 nm": 18.5, "10 nm": 14.8, "20 nm": 12.9}, "line": {"5 nm": 24.5, "10 nm": 17.8, "20 nm": 14.4}}, "(101), with the current along [010]": {"film": {"5 nm": 17.1, "10 nm": 14.4, "20 nm": 12.8}, "line": {"5 nm": 21.5, "10 nm": 16.9, "20 nm": 14.2}}, "(101), with the current at right angles to [010]": {"film": {"5 nm": 19.6, "10 nm": 15.4, "20 nm": 13.2}, "line": {"5 nm": 26.2, "10 nm": 18.6, "20 nm": 14.8}}, "(011), with the current along [100]": {"film": {"5 nm": 17.2, "10 nm": 14.3, "20 nm": 12.7}, "line": {"5 nm": 22.7, "10 nm": 17.2, "20 nm": 14.2}}, "(011), with the current at right angles to [100]": {"film": {"5 nm": 18.6, "10 nm": 15.1, "20 nm": 13.1}, "line": {"5 nm": 26.1, "10 nm": 18.6, "20 nm": 14.9}}, "(111), with the current along [1-10]": {"film": {"5 nm": 18.5, "10 nm": 14.8, "20 nm": 12.9}, "line": {"5 nm": 24.7, "10 nm": 18.0, "20 nm": 14.5}}, "(111), with the current at right angles to [1-10]": {"film": {"5 nm": 18.6, "10 nm": 15.0, "20 nm": 13.1}, "line": {"5 nm": 26.8, "10 nm": 18.9, "20 nm": 15.0}}}, "mean_resistivity_of_a_10_nm_line": {"range_across_methods_as_percent_of_their_mean": 22.0, "over_copper's_in_the_same_functional": {"r²SCAN": 2.27, "PBEsol": 2.1, "RPBE": 2.18, "r²SCAN with spin–orbit coupling": 2.58}}, "mean_resistivity_of_a_5_nm_line": {"range_across_methods_as_percent_of_their_mean": 19.0, "over_copper's_in_the_same_functional": {"r²SCAN": 1.78, "PBEsol": 1.67, "RPBE": 1.71, "r²SCAN with spin–orbit coupling": 1.99}}, "notes_on_the_results": {"doubts": ["In r²SCAN and r²SCAN with spin–orbit coupling the program warned that its phonons hadn't converged with their meshes."]}, "run_times": ["r²SCAN relaxation of the crystal, with a search for lower electronic states, in the DFT code (4 atoms): 88 s on 32 vCPUs (Intel Xeon).", "PBEsol relaxation of the crystal, with a search for lower electronic states, in the DFT code (4 atoms): 43 s on 32 vCPUs (AMD EPYC).", "RPBE relaxation of the crystal, with a search for lower electronic states, in the DFT code (4 atoms): 36 s on 32 vCPUs (AMD EPYC).", "r²SCAN phonons and phonon-limited resistivity, in the DFT code (4 atoms): 1,090 s on 32 vCPUs (AMD EPYC 9755).", "PBEsol phonons and phonon-limited resistivity, in the DFT code (4 atoms): 679 s on 32 vCPUs (AMD EPYC 9755).", "RPBE phonons and phonon-limited resistivity, in the DFT code (4 atoms): 792 s on 32 vCPUs (Intel Xeon).", "r²SCAN with spin–orbit coupling phonons and phonon-limited resistivity, in the DFT code (4 atoms): 11,933 s on 32 vCPUs (Intel Xeon)."]}